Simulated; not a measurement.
{"material": "amorphous SiO₂/largely crystalline HfO₂ with an oxide layer of 75% Dy and 25% Sc", "family": "dipole layers between amorphous silica and largely crystalline hafnia", "design": {"dopant": "Sc", "codopant": "Dy", "share": 75}, "added_cations_1e14_per_cm2": {"Dy": 5.44, "Sc": 1.81}, "method": "Learned potentials made this structure. NEP89 quenched the two films, and PET-MAD relaxed them, and then, with every mass set to 25 u, melted the middle of the stack at 5000 K, held it at 3200 K for 4.5 ps, cooled it to 1400 K in 9 ps and then to 100 K, and relaxed it. r²SCAN in our DFT code at 500 eV (PAW, Γ point, dipole correction) then relaxed it for up to 12 steps, towards 0.12 eV/Å. Atoms tagged 0 stayed where the potentials put them, and those tagged 2 moved as one body. The undoped stacks' and crystalline oxides' values were calculated beforehand in our DFT code, with the same PAW files. A threshold shift is the vacuum step of a blank, which is the same stack with a layer of HfO₂, less this stack's. The learned potential is poor for open 4f shells, so it melted Y in place of Dy, and only the DFT relaxation tells the two apart. There Dy is trivalent, with its 4f electrons held in the core, so their levels are left out of the gap.", "check_against_measurements": "This method missed its check: for six elements, differences between mean shifts were 0.32 V off, where 0.25 was allowed and predicting no change gives 0.44. That supports a large change's direction, and not its size. The other quantities are unchecked. Measured with Dy alone, in other stacks: about −0.25 V from a 1 nm cap, of which an unknown share reached the interface (Van Elshocht et al., Journal of Vacuum Science and Technology B 27, 209, 2009). Measured with Sc alone, in other stacks: −0.05 V for a whole film of its oxide, with fixed charge taken out (Adachi et al., ECS Transactions 11(4), 157, 2007).", "limits": "There is no silicon channel, gate metal or fixed charge, and the layer was put at the interface by hand. The potentials have no explicit long-range electrostatics. PET-MAD's energies favour large dipoles more than r²SCAN's do, so it probably exaggerates differences between layers. The slab's free faces can set its gap. The melt's height is fixed by an assumed volume for each oxide, which the added thickness mostly repeats.", "note": "This is one small glass. Its step scatters from glass to glass by 0.6 to 1.2 V, depending on the layer, so only the mean of many is a prediction. A state's shares are as our DFT code divides it among the atoms, and another division would give other shares.", "caution": "Some of these results are doubtful; see the notes after them.", "zero_of_the_shifts": "The blank only adds HfO₂ to HfO₂, which should shift nothing, yet its vacuum step lies 0.26 ± 0.05 V from that of the stack with no layer, for an unknown cause. So the zero of these shifts is unsure by about that much, and those from the blank were mostly more negative than the measured ones.", "threshold_shift_of_all_cells_V": {"mean": -0.432, "standard_error": 0.078, "cells": 127, "mean_from_the_stack_with_no_layer": -0.169}, "r2SCAN": {"vacuum_step_hafnia_less_silica_eV": -0.703, "slab_gap_eV": 4.265, "highest_filled_state_shares": {"O": 0.94, "Si": 0.0, "Hf": 0.04, "Dy": 0.01, "Sc": 0.0}, "lowest_empty_state_shares": {"O": 0.48, "Si": 0.02, "Hf": 0.32, "Dy": 0.03, "Sc": 0.16}, "threshold_shift_V": -0.79, "largest_force_left_eV_per_angstrom": 0.105, "dopants": {"Dy": {"effective_coordination_number": 5.22, "oxygen_bond_angstrom": 2.265, "share_of_its_oxygens_on_Si": 0.36, "share_of_its_oxygens_on_Hf": 0.6}, "Sc": {"effective_coordination_number": 4.66, "oxygen_bond_angstrom": 2.059, "share_of_its_oxygens_on_Si": 0.0, "share_of_its_oxygens_on_Hf": 0.9}}, "Si_O_Si_bridges": 45, "oxygens_on_one_Si": 6, "O_O_bonds": 0}, "HSE06_on_that_structure": {"vacuum_step_hafnia_less_silica_eV": -0.838, "slab_gap_eV": 5.276}, "structure_from_the_learned_potentials": {"cell_angstrom": [10.5, 10.5, 29.0], "elements": "O Si Si O O Si Si O O Si O O Si O O O O O Si O O O O O O O O O Si O O Si O O O Si Si O O O Si O O O Si O O Si O O Si Si Si O Si O O O O Si O O Si Si Si O Si Si O O O O Hf Hf O Hf Hf O O O Hf Hf O O O O O O O O O O Hf O O O Hf Hf Hf O O O O O O Hf O Hf O O O O O O O O O Hf Hf Hf O O O Hf O O O Hf O O Hf Hf Hf O O Hf O O Hf O O Hf O Hf O O O Dy Dy O Dy O Dy O O Sc Dy Dy Sc O O O O O", "tags": "10001011111010010011000010101010111011110000100001011100011010100010011012111211221212221212222112122111222112121122222121111112121121222211112211111111111111111111", "positions_angstrom": [[10.245, 0.077, 9.969], [2.773, 7.508, 6.101], [5.548, 6.995, 6.905], [3.584, 1.217, 7.846], [2.87, 0.852, 10.404], [3.217, 6.475, 8.611], [10.364, 5.06, 10.622], [4.376, 1.863, 16.556], [2.966, 2.701, 12.264], [6.363, 7.73, 12.501], [8.145, 2.411, 9.488], [2.497, 7.604, 7.7], [2.484, 1.109, 11.968], [8.548, 8.969, 5.943], [0.393, 4.509, 6.68], [0.14, 9.151, 12.167], [6.854, 7.806, 7.417], [10.115, 5.268, 9.043], [4.112, 0.825, 9.339], [3.002, 8.948, 15.831], [9.142, 8.653, 8.513], [6.147, 5.694, 6.143], [2.276, 0.732, 5.714], [8.913, 0.657, 7.48], [1.316, 4.37, 10.978], [10.33, 0.14, 5.336], [0.806, 1.316, 12.032], [8.212, 4.478, 7.387], [10.191, 0.163, 11.587], [4.796, 1.503, 5.564], [9.176, 4.119, 11.171], [2.027, 4.667, 6.633], [3.19, 6.721, 10.2], [6.679, 8.365, 11.013], [5.192, 1.981, 9.758], [0.05, 9.358, 8.934], [5.289, 3.567, 9.529], [2.737, 0.064, 13.11], [4.888, 9.916, 9.545], [2.103, 7.646, 12.222], [6.69, 4.342, 6.844], [7.545, 0.778, 5.22], [4.416, 7.71, 5.949], [2.776, 3.269, 6.224], [6.227, 9.88, 10.553], [5.593, 3.934, 7.986], [2.401, 5.958, 5.665], [9.656, 5.201, 7.495], [9.346, 6.672, 6.884], [5.913, 0.202, 11.883], [8.824, 0.057, 5.948], [2.853, 4.07, 11.383], [0.733, 7.85, 11.362], [0.916, 8.302, 9.824], [1.202, 10.078, 6.041], [2.55, 5.073, 8.121], [4.798, 6.534, 8.265], [10.354, 6.498, 11.379], [3.866, 4.073, 10.118], [6.364, 1.635, 5.977], [6.492, 4.176, 10.463], [6.475, 1.238, 7.559], [7.834, 3.246, 10.864], [3.366, 1.736, 6.33], [7.773, 1.135, 8.542], [0.888, 9.844, 7.632], [3.455, 6.855, 11.799], [8.456, 7.984, 7.209], [6.737, 3.186, 5.732], [3.514, 5.266, 12.333], [7.415, 10.47, 9.604], [1.851, 8.677, 5.448], [4.478, 3.429, 19.64], [4.525, 2.212, 23.354], [6.616, 3.573, 14.962], [7.995, 3.015, 19.367], [0.953, 3.575, 19.507], [2.774, 1.063, 23.779], [4.771, 7.157, 18.951], [5.807, 6.989, 16.581], [2.772, 10.129, 22.251], [6.277, 10.127, 22.249], [6.74, 10.498, 15.712], [4.524, 3.464, 21.773], [6.938, 8.666, 13.7], [6.276, 8.755, 23.719], [9.775, 8.754, 23.731], [8.035, 8.716, 21.768], [0.592, 4.786, 17.899], [2.772, 6.316, 23.78], [6.345, 9.658, 20.091], [4.524, 0.74, 21.964], [9.772, 4.874, 22.255], [8.024, 5.992, 21.96], [6.275, 1.062, 23.778], [2.794, 10.106, 20.176], [8.195, 8.887, 19.591], [4.524, 7.462, 23.351], [6.165, 5.86, 18.285], [1.016, 8.716, 21.768], [8.027, 3.466, 21.771], [9.731, 10.04, 20.196], [2.603, 8.343, 18.45], [7.689, 7.009, 18.983], [1.023, 0.743, 21.962], [2.771, 4.875, 22.258], [4.523, 5.989, 21.965], [1.006, 9.167, 19.533], [6.167, 4.637, 20.074], [6.276, 3.504, 23.726], [2.768, 4.498, 20.185], [8.026, 0.743, 21.959], [2.6, 2.632, 18.44], [2.77, 5.851, 16.55], [1.023, 3.465, 21.775], [2.77, 8.755, 23.719], [6.274, 6.314, 23.778], [8.026, 2.21, 23.353], [6.274, 4.876, 22.255], [9.496, 6.01, 18.477], [4.525, 8.714, 21.768], [8.247, 9.587, 17.72], [0.99, 7.004, 14.602], [0.696, 5.531, 15.77], [7.92, 4.525, 17.963], [7.928, 1.92, 17.517], [9.868, 2.342, 19.316], [8.026, 7.462, 23.351], [0.678, 10.377, 17.979], [9.77, 3.502, 23.729], [9.624, 0.33, 16.64], [4.44, 8.994, 19.639], [1.021, 7.463, 23.352], [9.832, 4.23, 14.968], [9.771, 6.31, 23.78], [9.774, 10.124, 22.253], [9.774, 1.059, 23.78], [1.022, 5.991, 21.964], [6.008, 0.978, 17.276], [10.166, 7.695, 19.278], [4.748, 10.006, 17.918], [3.73, 7.479, 16.955], [2.774, 3.505, 23.73], [1.023, 2.209, 23.357], [1.066, 0.732, 15.572], [4.687, 7.61, 12.447], [7.314, 2.72, 12.295], [7.696, 8.317, 15.806], [7.167, 0.593, 13.553], [6.022, 2.077, 19.232], [6.042, 4.341, 13.114], [9.598, 9.366, 15.352], [0.457, 2.427, 14.29], [9.084, 1.709, 15.187], [9.453, 6.527, 16.557], [8.249, 3.422, 15.965], [1.337, 9.107, 14.369], [2.7, 0.31, 17.086], [3.238, 3.673, 16.746], [1.869, 3.717, 15.318], [6.845, 6.212, 12.754], [8.894, 0.543, 12.348], [9.745, 4.767, 20.129], [4.772, 4.406, 17.903]]}, "structure_after_r2SCAN": {"cell_angstrom": [10.5, 10.5, 29.0], "elements": "O Si Si O O Si Si O O Si O O Si O O O O O Si O O O O O O O O O Si O O Si O O O Si Si O O O Si O O O Si O O Si O O Si Si Si O Si O O O O Si O O Si Si Si O Si Si O O O O Hf Hf O Hf Hf O O O Hf Hf O O O O O O O O O O Hf O O O Hf Hf Hf O O O O O O Hf O Hf O O O O O O O O O Hf Hf Hf O O O Hf O O O Hf O O Hf Hf Hf O O Hf O O Hf O O Hf O Hf O O O Dy Dy O Dy O Dy O O Sc Dy Dy Sc O O O O O", "tags": "10001011111010010011000010101010111011110000100001011100011010100010011012111211221212221212222112122111222112121122222121111112121121222211112211111111111111111111", "positions_angstrom": [[10.211, 0.163, 9.841], [2.773, 7.508, 6.101], [5.548, 6.995, 6.905], [3.584, 1.217, 7.846], [2.904, 0.851, 10.41], [3.217, 6.475, 8.611], [10.32, 5.091, 10.624], [3.714, 2.224, 16.088], [3.034, 2.77, 12.198], [6.224, 7.731, 12.356], [8.135, 2.397, 9.51], [2.497, 7.604, 7.7], [2.442, 1.206, 11.938], [8.548, 8.969, 5.943], [0.393, 4.509, 6.68], [-0.019, 9.295, 12.022], [6.854, 7.806, 7.417], [10.115, 5.268, 9.043], [4.116, 0.842, 9.333], [2.329, 9.274, 15.654], [9.142, 8.653, 8.513], [6.147, 5.694, 6.143], [2.276, 0.732, 5.714], [8.913, 0.657, 7.48], [1.291, 4.439, 10.955], [10.33, 0.14, 5.336], [0.81, 1.526, 11.776], [8.212, 4.478, 7.387], [10.196, 0.354, 11.434], [4.796, 1.503, 5.564], [9.195, 4.072, 11.208], [2.027, 4.667, 6.633], [3.127, 6.75, 10.181], [6.584, 8.312, 10.86], [5.173, 2.018, 9.756], [0.05, 9.358, 8.934], [5.287, 3.596, 9.521], [2.472, 0.153, 13.092], [4.886, 9.925, 9.422], [1.97, 7.672, 12.21], [6.69, 4.342, 6.844], [7.545, 0.778, 5.22], [4.416, 7.71, 5.949], [2.776, 3.269, 6.224], [6.197, 9.847, 10.442], [5.593, 3.934, 7.986], [2.401, 5.958, 5.665], [9.656, 5.201, 7.495], [9.346, 6.672, 6.884], [5.908, 0.201, 11.745], [8.824, 0.057, 5.948], [2.821, 4.144, 11.36], [0.601, 7.902, 11.389], [0.88, 8.319, 9.846], [1.202, 10.078, 6.041], [2.55, 5.073, 8.121], [4.798, 6.534, 8.265], [10.226, 6.536, 11.354], [3.899, 4.166, 10.139], [6.364, 1.635, 5.977], [6.523, 4.22, 10.39], [6.475, 1.238, 7.559], [7.803, 3.253, 10.873], [3.366, 1.736, 6.33], [7.773, 1.135, 8.542], [0.888, 9.844, 7.632], [3.333, 6.946, 11.774], [8.456, 7.984, 7.209], [6.737, 3.186, 5.732], [3.431, 5.354, 12.325], [7.433, 10.436, 9.56], [1.851, 8.677, 5.448], [3.863, 3.78, 19.175], [3.865, 2.511, 22.889], [5.958, 3.88, 14.865], [7.422, 3.317, 18.982], [0.34, 3.874, 19.019], [2.114, 1.362, 23.313], [4.226, 7.494, 18.487], [5.124, 7.242, 16.103], [2.112, 10.428, 21.786], [5.617, 10.427, 21.784], [6.115, 10.753, 15.394], [3.865, 3.764, 21.307], [6.821, 8.688, 13.51], [5.617, 9.054, 23.254], [9.115, 9.053, 23.265], [7.376, 9.016, 21.302], [-0.063, 5.096, 17.428], [2.113, 6.615, 23.314], [5.706, 9.952, 19.652], [3.865, 1.039, 21.498], [9.112, 5.173, 21.79], [7.364, 6.292, 21.494], [5.616, 1.362, 23.312], [2.124, 10.425, 19.698], [7.555, 9.157, 19.184], [3.864, 7.761, 22.886], [5.52, 6.135, 17.77], [0.357, 9.015, 21.302], [7.367, 3.766, 21.305], [9.094, 10.319, 19.742], [1.968, 8.439, 18.185], [7.053, 7.38, 18.3], [0.364, 1.042, 21.497], [2.111, 5.175, 21.792], [3.863, 6.289, 21.499], [0.382, 9.37, 19.12], [5.491, 4.999, 19.616], [5.616, 3.803, 23.26], [2.112, 4.789, 19.71], [7.367, 1.042, 21.494], [1.882, 2.932, 17.916], [2.097, 6.133, 16.074], [0.364, 3.764, 21.31], [2.11, 9.054, 23.254], [5.614, 6.614, 23.313], [7.367, 2.509, 22.888], [5.614, 5.176, 21.789], [8.851, 6.29, 18.048], [3.866, 9.014, 21.302], [7.688, 9.919, 17.368], [0.273, 7.397, 14.226], [0.059, 5.835, 15.298], [7.294, 4.81, 17.558], [7.33, 2.187, 17.164], [9.284, 2.599, 18.782], [7.366, 7.761, 22.885], [0.086, 10.548, 17.549], [9.11, 3.801, 23.264], [8.995, 0.726, 16.395], [3.794, 9.306, 19.197], [0.361, 7.762, 22.886], [9.161, 4.534, 14.563], [9.111, 6.61, 23.314], [9.115, 10.423, 21.788], [9.114, 1.358, 23.315], [0.362, 6.29, 21.498], [5.356, 1.354, 16.816], [9.489, 7.912, 18.965], [4.084, 10.443, 17.562], [3.074, 7.722, 16.586], [2.114, 3.804, 23.265], [0.364, 2.508, 22.892], [0.435, 1.159, 15.25], [4.555, 7.751, 12.357], [7.188, 2.775, 12.279], [7.214, 8.464, 15.666], [7.154, 0.53, 13.459], [5.391, 2.449, 18.783], [5.716, 4.358, 12.88], [8.899, 9.836, 14.996], [-0.281, 2.708, 13.812], [8.444, 2.021, 14.877], [8.819, 6.863, 16.141], [7.672, 3.742, 15.673], [0.71, 9.509, 14.253], [2.071, 0.766, 16.778], [2.584, 3.991, 16.196], [1.213, 4.063, 14.752], [6.617, 6.198, 12.594], [9.023, 0.902, 12.322], [9.03, 4.981, 19.655], [4.065, 4.752, 17.436]]}, "notes_on_the_results": {"known_limit": "Where our DFT code holds a lanthanide's 4f shell in the core, it uses pslibrary's PAW files with an added f projector. That projector was set by agreement with VASP, so a repeat in VASP isn't wholly independent. "}, "run_times": ["melt and quench of 2 cells with the learned potential PET-MAD, 64 runs (164 atoms): 2,870 to 5,125 s each on 4 vCPUs (AMD EPYC).", "r²SCAN relaxation in our DFT code, 128 runs (164 atoms): 122 to 1,159 s each on 16 vCPUs (AMD EPYC, Intel Xeon).", "HSE06 single point in our DFT code, 4 runs (164 atoms): 461 to 818 s each on 16 vCPUs (AMD EPYC, Intel Xeon)."]}